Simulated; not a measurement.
{"formula": "V5O12", "space_group": "C2", "property": "band gap and magnetic moments under pressure", "method": {"name": "r²SCAN+U (U = 1 eV on V), from cells of slightly less and more volume with the shape and atoms relaxed, at 0 K", "program": "dft", "known_error": "In our tests of r²SCAN on nine mostly stiff crystals without moments, the gap's dE/d ln V was on average 1.0 eV from the measured one and its dE/dP 7 meV per GPa, though a soft crystal's error per GPa can be many times that, and those tests say nothing of a magnet's slopes."}, "notes": ["The remaining notes are on the crystal's structure and ground state.", "r²SCAN+U can choose the wrong magnetic order, or give one to a crystal that really has none.", "A U can give moments to a compound with one d electron that really has none, as it does the metal SrVO₃, and VO₂, whose ions really pair."], "caution": "Some of these results are doubtful; see the notes after them.", "values": {"gap_slope_with_pressure_meV_per_GPa": 1.6, "gap_slope_with_log_volume_eV": -0.15, "least_direct_gap_slope_with_log_volume_eV": -0.17, "log_moment_slope_with_log_volume": 1.15, "hydrostatic_bulk_modulus_GPa": 89.6}, "structure": {"cell": {"a": 5.37, "b": 8.171, "c": 8.945, "beta": 95.15}, "sites": [["V", "2a", 0, 0, 0], ["V", "2a", 0, 0.3849, 0], ["V", "2b", 0, 0.8193, 0.5], ["V", "4c", 0.2083, 0.1686, 0.2809], ["O", "4c", 0.048, 0.1911, 0.8678], ["O", "4c", 0.0487, 0.6859, 0.3569], ["O", "4c", 0.1141, 0.0131, 0.3745], ["O", "4c", 0.166, 0.5182, 0.888], ["O", "4c", 0.1779, 0.331, 0.4018], ["O", "4c", 0.1841, 0.862, 0.8965]], "relaxed_in": "r²SCAN+U (U = 1 eV on V)", "starting_structure": "a calculated one from the Alexandria database"}, "ground_state": {"method": "r²SCAN+U", "program": "dft", "energy_above_hull_meV_per_atom": 109, "band_gap_eV": 0.76, "magnetic_order": "ferromagnetic", "kind_of_order_is_decided_in_this_method": false}, "notes_on_the_results": {"notes": ["With 2% less and more volume (steps of 0.02 in ln V), and the shape and atoms relaxed, in the same magnetic order, the pressure changes by +1.90 and −1.68 GPa, which is a bulk modulus of 89.6 GPa. Each 1% of volume changes a by 0.44%, b by 0.28% and c by 0.29%, and the angles too.", "The r²SCAN+U gap changes by 0 meV when squeezed and by −6 meV when stretched, so dE/d ln V is −0.15 eV and dE/dP is 1.6 meV per GPa. The two sides differ, so that slope is rough.", "The least direct gap changes by 0 meV when squeezed and by −7 meV when stretched, so its dE/d ln V is −0.17 eV and its dE/dP is 1.8 meV per GPa. The two sides differ, so that slope is rough.", "The integral of the spin density's size, which is 0.09 μB per atom, changes by −2.04% when squeezed and by +2.58% when stretched, so d ln m/d ln V is 1.15. The net moment doesn't change.", "Its elastic constants didn't settle whether the structure is mechanically stable, and these results are for it with its symmetry kept.", "A slope of under 1 eV in the volume is within the method's error, so even its sign is unsure.", "The remaining notes are on the crystal's structure and ground state.", "Another structure of this formula, one from the Materials Project in space group P2_1/c, lies 81 meV per atom below the crystal.", "The magnetic order is undecided, since the lowest states are too close to rank with confidence."]}, "run_times": {"this_property": ["r²SCAN+U relaxation in a fixed cell, 9 runs (17 atoms, 180 k-points, spin-polarised): from 46 s (4 steps) to 92 s (8 steps) on 16 vCPUs (AMD EPYC), summing to 9.5 min.", "r²SCAN+U single point with band energies, 3 runs (17 atoms, 180 k-points, bands at 57 k-points, spin-polarised): 25 to 29 s each on 16 vCPUs (AMD EPYC), summing to 82 s.", "Together these used 2.9 vCPU-hours."]}}